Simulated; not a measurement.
{"formula": "SiC", "space_group": "P6_3mc", "property": "point defect", "of": {"defect": "Si vacancy", "site": ["Si", "2b", "1/3", "2/3", 0.1249]}, "method": {"name": "r²SCAN supercell at one k-point, searched from several starting structures in PBEsol, corrected for its size, and set against HSE06's band edges, with the energies of the states that are stable or nearly so from a larger supercell of 304 atoms", "program": "VASP 6.6.1, with our DFT code for the band edges and the permittivity, and pydefect 0.10.1 for the correction", "known_error": "This sort of defect wasn't checked systematically, but donors' levels deeper than 0.1 eV were 0.4 eV from measured ones on average, and anion vacancies' 0.6 eV; formation energies were 0.5 eV off for Schottky and Frenkel pairs, nearly all in halides, and a like calculation of neutral oxygen vacancies was 0.8 eV off; those tests had no larger supercell."}, "notes": ["The remaining notes are on the crystal's structure and ground state.", "The gap in r²SCAN is typically 20 to 30% too narrow, by our tests."], "caution": "Some of these results are doubtful; see the notes after them.", "structure": {"cell": {"a": 3.079, "c": 20.137}, "sites": [["Si", "2a", 0, 0, 0], ["Si", "2b", "1/3", "2/3", 0.1249], ["Si", "2b", "1/3", "2/3", 0.3751], ["Si", "2b", "1/3", "2/3", 0.75], ["C", "2a", 0, 0, 0.0938], ["C", "2b", "1/3", "2/3", 0.2186], ["C", "2b", "1/3", "2/3", 0.4688], ["C", "2b", "1/3", "2/3", 0.844]], "relaxed_in": "r²SCAN", "starting_structure": "a measured one from the Crystallography Open Database"}, "values": {"host_band_gap_eV": 2.66, "stable_charges": [2, 1, -1, -2], "transition_levels": [{"charges": "+2/+1", "above_valence_band_eV": 1.47, "below_conduction_band_eV": 1.18}, {"charges": "+1/-1", "above_valence_band_eV": 1.91, "below_conduction_band_eV": 0.75}, {"charges": "-1/-2", "above_valence_band_eV": 2.59, "below_conduction_band_eV": 0.07}], "formation_energy_with_fermi_level_at_valence_band_top_eV": {"+2": 3.08, "+1": 4.56, "0": 6.98, "-1": 8.37, "-2": 10.96, "-3": 13.93, "-4": 17.2}, "formation_energy_with_fermi_level_in_mid_gap_eV": 5.74, "growth_for_these_energies": {"favours_the_defect": "most", "chemical_potentials_from_elements_at_0_K_eV": {"Si": -0.6}, "in_equilibrium_with": ["elemental C"]}, "opposite_growth": {"chemical_potentials_from_elements_at_0_K_eV": {"Si": 0.0}, "in_equilibrium_with": ["elemental Si"], "adds_to_formation_energy_eV": 0.6}, "unpaired_electrons": {"+2": 0, "+1": 1, "-1": 3, "-2": 2}, "capture_of_a_carrier": {"charge_before": 1, "captures": "hole", "zero_phonon_line_eV": 1.47, "relaxation_energy_eV": 0.31, "mean_phonon_energy_meV": null, "huang_rhys_factor": null, "classical_barrier_to_nonradiative_capture_eV": null, "emission_peak_if_radiative_eV": 1.16, "emission_width_at_300_K_eV": 0.41}}, "ground_state": {"method": "r²SCAN", "program": "our DFT code", "energy_above_hull_meV_per_atom": 0, "magnetic_order": "none"}, "notes_on_the_results": {"notes": ["Charges from +2 to −4 were calculated, in a supercell of 144 atoms whose images lie 9.2 Å apart. There, at one mean-value k-point, away from Γ, VASP relaxed 130 defect structures with PBEsol, and then, with r²SCAN, the best at each charge that the defect held. A relaxation stops, often at its first step in the second functional, once it is predicted to gain under 4 meV more in the first or 8 meV in the second, and that gain is counted. One that runs out of steps may have up to 50 meV left. The size correction (after Kumagai and Oba) uses a static permittivity of 9.8 to 10.1 by axis. Each of three sites of Si had its own search through the charges. The numbers here are for the site Si2, on which the defect costs least in r²SCAN, to within 0.1 eV, in mid-gap. Of the four sites that Si has, only three were calculated.", "Aligned by the mean electrostatic potential, HSE06's valence-band top lies 0.49 eV below r²SCAN's, and its conduction-band bottom 0.02 eV above r²SCAN's, whose gap is 2.14 eV with the supercell's settings. Unless it is said below, a deep level stays put while those edges move, so its depth changes by that edge's shift.", "With r²SCAN, VASP also relaxed the states that are stable or nearly so in a larger supercell, of 304 atoms whose images lie 13.4 Å apart, and corrected them likewise. That changed their energies by +0.06 eV at +2, +0.01 eV at +1, +0.29 eV at 0, +0.14 eV at −1, +0.31 eV at −2 and +0.25 eV at −3. The results include those changes, while the structures, the relaxation that follows a capture and any other state's energy are the first cell's. Counting from the valence-band top, the first cell alone gave (+2/+1) at 1.52 eV; (+1/−1) at 1.84 eV; (−1/−2) at 2.42 eV. A still larger cell might move (−1/−2) by up to as much again, either way.", "The level (+1/−1) takes more than one electron at once (negative U), and there the charge 0 lies 0.52 eV higher.", "At a charge of −2, with two unpaired electrons and 73% of the atoms' spin on three C, its 4 nearest C (at first 1.89 Å away) move about 0.15 Å outwards. At a charge of −1, with three unpaired electrons and 75% of the atoms' spin on four C, its 4 nearest C (at first 1.89 Å away) move about 0.15 Å outwards. At a charge of +1, with one unpaired electron and 57% of the atoms' spin on one C, one C atom nearby moves 2.4 Å, into the empty site, and then has 3 C at 1.57 Å. At a charge of +2, one C atom nearby moves 2.4 Å, into the empty site, and then has 3 C at 1.54 Å.", "At a charge of +1 the defect can capture a hole from the valence-band top, which frees 1.47 eV. The atoms then rearrange, by 10.9 amu^½ Å in mass-weighted distance, and give 0.31 eV to phonons, so the emission peaks at 1.16 eV. Of that relaxation, 0.07 eV is the correction for the cell's size, mostly for the ions' polarisation beyond it. The motion and its forces are only those within the cell. An atom moves by 1.5 Å or more, so that distance is too long if a like site lies nearer. By the forces that set off that motion, the phonons' mean energy is 90 meV, and so the Huang–Rhys factor is 3.5. That makes the band 0.39 eV wide at half its height in the cold, and 0.41 eV at 300 K. The two states' parabolas cross 1.1 eV up, which is the classical barrier to capture without light. Any error in HSE06's gap passes into these energies. One pair of parabolas doesn't describe so long a move, so the phonons' energy, the Huang–Rhys factor and the barrier can't be trusted. In our tests in GaN, this method's emission peaks were 0.15 to 0.9 eV too low.", "At a charge of −2 or above, the vacancy's holes can bond the anions around it in many ways. So further starting structures brought those anions together, or moved one towards the empty site. The most promising new structures, if any, were also relaxed in r²SCAN, and count where it finds them clearly lower. A still lower one isn't ruled out. That near the conduction-band bottom, and at so high a charge, (−1/−2) may not lie in the gap at all, given the error of the correction for the cell's size.", "The levels on the other sites are only for information, and are from r²SCAN's energies in the first supercell, counted from HSE06's valence-band top. On Si3 it costs 0.09 eV more in mid-gap, and has (+2/+1) at 1.52 eV; (+1/−1) at 1.80 eV; (−1/−2) at 2.48 eV. On Si4 it costs 0.03 eV less in mid-gap, and has (+2/+1) at 1.37 eV; (+1/−1) at 1.91 eV; (−1/−2) at 2.54 eV.", "The size correction reaches 2.2 eV in the first supercell, so the energy at a charge of −4 is less sure. Each charge's spin was chosen at a k-point that splits degenerate levels, and in PBEsol unless another came close there, so a higher one may be the true one. At a charge of +1 and +2 it has in effect become C on Si's site beside a vacancy of C. No barrier to that change was calculated, so a plain vacancy may persist, with other levels. Only the nearest neighbours are listed, so longer bonds may be left out. An element's sites are numbered in the order in which the structure lists them. HSE06 often makes so wide a gap too narrow, by a few tenths of an eV or, in the widest, by over 2 eV, so levels may lie further from one edge or both than is given, and one just inside the true gap may be missed. The edges' error also passes into the formation energies of charged states, and of those with a shallow or localised carrier.", "The remaining notes are on the crystal's structure and ground state.", "One structure of this formula that might lie lower, SiC (a second form in space group R3m, with 98 atoms in its primitive cell), went uncalculated, so the energy above the hull may be too low."]}, "run_times": {"this_property": ["Our DFT code, r²SCAN single point (16 atoms, 128 k-points): 8 s on 4 vCPUs (AMD EPYC).", "Our DFT code, HSE06 single point (16 atoms, 128 k-points): 29 s on 16 vCPUs (AMD EPYC).", "Our DFT code, r²SCAN single point with band energies (16 atoms, 200 k-points, bands at 4 k-points): 8 s on 4 vCPUs (AMD EPYC).", "Our DFT code, r²SCAN DFPT Γ-point phonons, permittivity and Born charges with their ground state (16 atoms, 128 k-points, further k-points of its own for the field's response): 30 s on 16 vCPUs (AMD EPYC).", "pydefect, finite-size charge corrections, 135 runs: 2 to 6 s each on 4 vCPUs, summing to 7.2 min.", "Its runs, timed or not, include those on the perfect crystal, and any on an element, but not those behind its hull of competing phases."]}}